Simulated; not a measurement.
{"formula": "Ti2RhIrAs2", "space_group": "Pm", "property": "self-trapping of a carrier as a small polaron", "of": {"carrier": "electron"}, "method": {"name": "r²SCAN supercell at one k-point, searched from several distortions in PBEsol, with the carrier's self-interaction avoided by taking its energy from an orbital of the distorted, neutral cell and its forces from a run with a twentieth of it", "program": "VASP 6.6.1, with our DFT code for the permittivities", "known_error": "In 34 cases in oxides and halides, of which only three were free holes, it agreed with measurement on whether a carrier traps itself."}, "notes": ["A starting distortion around a single atom was calculated for Ti, and for no other element. A lower state may have been missed, since the starting structures covered three of the eight sites of Ti.", "Only a few of the crystal's bonds and sites were distorted, so a trap elsewhere isn't ruled out.", "The values leave out spin–orbit coupling.", "The remaining notes are on the crystal's structure and ground state.", "The gap in r²SCAN is typically 20 to 30% too narrow, by our tests."], "values": {"trapping_energy_eV": 0.0}, "structure": {"cell": {"a": 7.2, "b": 4.158, "c": 13.784, "beta": 100.03}, "sites": [["Ti", "1a", 0, 0, 0], ["Ti", "1a", 0.2481, 0, 0.7498], ["Ti", "1a", 0.4985, 0, 0.5006], ["Ti", "1a", 0.7496, 0, 0.2486], ["Ti", "1b", 0.0017, 0.5, 0.5008], ["Ti", "1b", 0.2491, 0.5, 0.2484], ["Ti", "1b", 0.4999, 0.5, 0.0008], ["Ti", "1b", 0.7517, 0.5, 0.751], ["Rh", "1a", 0.187, 0, 0.5628], ["Rh", "1a", 0.6875, 0, 0.0615], ["Rh", "1a", 0.9373, 0, 0.8132], ["Rh", "1b", 0.1865, 0.5, 0.0616], ["Ir", "1a", 0.4375, 0, 0.3124], ["Ir", "1b", 0.4377, 0.5, 0.813], ["Ir", "1b", 0.688, 0.5, 0.5627], ["Ir", "1b", 0.9373, 0.5, 0.3127], ["As", "1a", 0.1251, 0, 0.3755], ["As", "1a", 0.3745, 0, 0.1239], ["As", "1a", 0.6256, 0, 0.8752], ["As", "1a", 0.8759, 0, 0.6259], ["As", "1b", 0.1239, 0.5, 0.875], ["As", "1b", 0.374, 0.5, 0.625], ["As", "1b", 0.6247, 0.5, 0.375], ["As", "1b", 0.8744, 0.5, 0.1241]], "relaxed_in": "r²SCAN", "starting_structure": "a calculated one from the Open Quantum Materials Database"}, "ground_state": {"method": "r²SCAN", "program": "our DFT code", "energy_above_hull_meV_per_atom": 0, "magnetic_order": "none"}, "notes_on_the_results": {"notes": ["The supercell has 96 atoms, and its images lie 11.0 Å apart. In that cell, at one mean-value k-point, away from Γ, VASP relaxed three starting distortions with PBEsol, in which none bound the electron, and then the likeliest of them with r²SCAN. In r²SCAN, at that k-point, the undistorted cell's lowest empty orbital is 86% on Ti and 7% on As, counting only what lies within spheres about the atoms, which would miss much of it if it is s-like.", "No self-trapped electron was found. From the likeliest starting structure it spread too far to count as localised in both functionals, even when the forces that it exerts on the atoms were artificially increased. So the trapping energy is given as 0. A large polaron, wider than the cell, isn't ruled out."]}, "run_times": {"this_property": ["Our DFT code, r²SCAN single point (24 atoms, 30 k-points): 29 s on 4 vCPUs (AMD EPYC).", "Our DFT code, r²SCAN DFPT Γ-point phonons, permittivity and Born charges with their ground state (24 atoms, 70 k-points, further k-points of its own for the field's response): 5.5 min on 16 vCPUs (AMD EPYC)."]}}